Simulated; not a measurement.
{"series": "Guests put into the same voids of amorphous Ni₅₅W₄₅, in which only the guest changes", "guest": "Pt", "host": "amorphous Ni₅₅W₄₅", "what": "One extra Pt atom, put in turn into each cell's roomiest void and the roomiest that lies 4.5 Å or more from that, and the lowest way that was found out of the place in which it comes to rest. That can be the site of a host atom, which it has pushed away. These are single hops, often uphill or with neighbours moving too, and not a path across the film.", "method": "Plane-wave PAW DFT in our DFT code, in neutral cells at the host's own lattice, with a Gaussian smearing of 0.1 eV and no vibrational terms. r²SCAN relaxed the atoms to about 0.025 eV/Å, and ran climbing-image elastic bands to 0.06, at the one k-point (¼, ¼, ¼) and without the program's default test that a top has only one unstable direction. Its energies are single points with a search for lower electronic states, on a shifted 2×2×2 mesh, with a smooth cutoff centred on 570 eV, and are extrapolated to no smearing. PBEsol and RPBE have the same structures, scaled to the host's volume in that functional, with no relaxation or search of their own, so a very low barrier can come out negative. They start from r²SCAN's state, or for a foreign guest from V to Ni afresh, with a moment on it.", "search": "The learned potential PET-MAD-S 1.6 let the guest fall, up to six times, to any lower state that it found within 2 Å or behind a barrier under 0.3 eV. It then pulled it in up to 16 directions until it rested in a well 2 Å or more away, and relaxed up to six of those paths. r²SCAN ran up to four of the lowest. From r²SCAN's start, another learned potential then made bands to up to 32 points around the guest, and r²SCAN ran up to three of the lowest. Where r²SCAN met a lower start, both searches proposed again from there, for up to six rounds in all. r²SCAN's lowest band from the last start that moves the guest 1.8 Å or more is given, with any that ends in a well preferred. In 1 of the voids a like guest's result pointed to a much lower path or site, so its path, or its whole structure with this guest in its place, was tried too, with more rounds from any lower start. ", "definitions": "The solution energy is the cell's with the guest, less the host's and that of an atom of the guest's element. Where the host relaxed to a lower state once the guest was taken out, that state is the reference (host_settled_by_eV). The barrier is the path's top over its start, and the top over the element is the sum of those two. Any settling of the glass along the path counts in its top and end. An element's reference is its crystal, relaxed in each functional: face-centred cubic Pt. A rate is (kT/h) exp(−barrier/kT), with that prefactor assumed, for a guest that is already at the start. It ignores the hop back, and so is no rate of diffusion. Neighbours lie within 0.45 Å of the sum of the two covalent radii. Charges and volumes are Bader's, and are null where the program warned of unstable basins at or beside the guest, and for Be, whose charges proved erratic. Moments are Hirshfeld's, and in a host that is otherwise no magnet a small one on the cell alone may be an artefact. atoms_near lists those within 3.6 Å of the guest, by their x, y and z from it in Å. band is at the one k-point, and gives each image's distance of the guest from its start in Å, and its energy in eV. Of the other bands, an unfinished one was usually stopped as too high, so its top is no saddle, and one to no well ends under 0.05 eV below its top. band's_warnings are the program's own codes. estimated_change_at_a_relaxed_volume_eV comes from the pressures and the bulk modulus, and isn't included in any value.", "lab_check": "This missed its check. In 16 scored cases in glasses of metals alone, the main method's mean barrier was on average 48% from the measured activation energy of diffusion (Hahn et al., 1987; Dörner and Mehrer, 1991; Sharma et al., 1994; Faupel et al., 2003; Rigoni et al., 2024), and too low in all, where our mark was 20%. So these single hops' barriers and rates shouldn't be taken for those of long-range diffusion. Changes between guests in one glass were off by a mean of 0.18 eV, or 65% of their measured size, and 8 of the 8 over 0.3 eV had the right sign. Ag's mean barrier in CuZr was 32% over a doubtful measurement that we had set aside beforehand. No solution energy was checked.", "known_errors": "Sites differ, so in nitrides and carbides a case's mean solution energy has a standard error of about 0.24 eV (34% of its typical size), and its mean barrier one of 0.23 eV (18%). In other hosts those are 0.16 eV (26%) and 0.18 eV (16%). A missed path leaves a barrier too high, and a missed site leaves a solution energy too high and usually its barrier too low. A settling of the glass that no run exposed counts as binding, and leaves a solution energy too low. The later rounds of the search lowered the first round's top by over 0.1 eV in 161 of 791 voids. In 5% of hops the motion across the top is chiefly the host's, so the barrier of the guest's own step may differ. In 15 cases, a search twice as hard from another seed moved 90 solution energies by a mean of 0.24 eV (31% of their mean size): 22 down and 14 up by over 0.1 eV, and at worst by 2.0. It moved 88 barriers by a mean of 0.29 eV (22% of their mean size): 22 down and 24 up by over 0.1 eV, and at worst by 2.5. It moved those 15 cases' mean barriers by a mean of 0.16 eV (12% of their mean size). Going from the one k-point to the mesh moved 1309 barriers of voids and vacancies by a mean of 0.05 eV (5% of their mean size), and a 3×3×3 mesh then moved 16 voids' barriers by a mean of 0.02 eV (1% of their mean size). VASP's r²SCAN, on the same structures, differed from 23 barriers by a mean of 0.005 eV (0.5% of their mean size). The test of a top's order left 13 voids' barriers unchanged, 12 of them in metallic glasses. Three more, in trial cells of nitrides, gave no comparison, as the repeat found a lower start. No larger cell was tried.", "the_host": {"cells": "3 periodic cells with no surface, chosen from four or five for a low energy and no strong Bragg peak, though so small a cell can be partly ordered or demixed. Learned potentials quenched them from the melt (NEP89, under 1 GPa, at about 2 and 30 K/ps; PET-MAD-S 1.6 at about 60 K/ps). The learned PET-MAD-S 1.6 annealed each briefly and kept whichever of 520 or more local disturbances, swaps of unlike atoms among them, lowered it, and r²SCAN relaxed it to about zero stress. Such a glass can still settle further, and a deposited film can be more porous, less pure or crystalline.", "atoms_in_a_cell": {"Ni": 55, "W": 45}, "in_r²SCAN_without_spin": {"density_g_cm3": 14.75, "one_cell's_rough_bulk_modulus_GPa": 280, "states_at_the_Fermi_level_per_eV_and_atom": 0.85, "mean_Bader_charges_e": {"Ni": -0.38, "W": 0.46}}}, "over_the_voids": {"solution_energy_eV": {"count": 6, "mean": {"r²SCAN": -0.68, "PBEsol": -0.66, "RPBE": -0.57}, "r²SCAN's_range": [-1.23, -0.33], "r²SCAN's_standard_error": 0.14, "methods'_agreement_beyond_0.05_eV": {"on_each_member's_sign": {"agree": 6, "disagree": 0}, "on_each_pair's_order": {"agree": 12, "disagree": 1, "too_close_to_tell": 2}}}, "barrier_eV": {"count": 6, "mean": {"r²SCAN": 2.07, "PBEsol": 2.13, "RPBE": 1.87}, "r²SCAN's_range": [1.04, 2.94], "r²SCAN's_standard_error": 0.28, "methods'_agreement_beyond_0.05_eV": {"on_each_member's_sign": {"agree": 6, "disagree": 0}, "on_each_pair's_order": {"agree": 15, "disagree": 0}}}, "top_over_the_element_eV": {"count": 6, "mean": {"r²SCAN": 1.4, "PBEsol": 1.47, "RPBE": 1.3}, "r²SCAN's_range": [0.7], "r²SCAN's_standard_error": 0.25, "methods'_agreement_beyond_0.05_eV": {"on_each_member's_sign": {"agree": 6, "disagree": 0}, "on_each_pair's_order": {"agree": 15, "disagree": 0}}}}, "voids": [{"cell": 1, "took_the_site_of_a_host_atom": "Ni", "solution_energy_eV": {"r²SCAN": -0.94, "PBEsol": -0.97, "RPBE": -0.81}, "barrier_eV": {"r²SCAN": 1.85, "PBEsol": 1.9, "RPBE": 1.63}, "top_over_the_element_eV": {"r²SCAN": 0.91, "PBEsol": 0.93, "RPBE": 0.82}, "end_over_start_eV": {"r²SCAN": 0.94, "PBEsol": 0.92, "RPBE": 0.81}, "log10_of_the_hop's_rate_per_s": {"100 °C": {"r²SCAN": -12.1, "PBEsol": -12.7, "RPBE": -9.1, "spread": 3.6}, "400 °C": {"r²SCAN": -0.7, "PBEsol": -1.1, "RPBE": 1.0, "spread": 2.1}}, "in_r²SCAN": {"start's_distance_from_the_void_Å": 1.9, "at_the_start": {"neighbours": {"Ni": {"count": 7, "shortest_Å": 2.6, "mean_Å": 2.77}, "W": {"count": 7, "shortest_Å": 2.63, "mean_Å": 2.92}}, "charge_e": -0.92, "volume_Å³": 18.5, "moment_μB": 0.0, "atoms_near": "Ni 2.02 -0.60 -1.53; W 0.25 0.08 2.61; Ni 0.10 2.26 1.36; W -2.53 -0.69 -0.42; W 2.37 1.23 0.41; Ni -1.92 1.69 -1.00; W -0.37 -1.10 -2.51; Ni -1.65 -1.43 1.80; Ni -0.95 -2.66 -0.25; Ni 0.29 2.72 -0.87; Ni 0.70 -2.21 1.72; W -2.20 1.38 1.56; W 1.46 -2.87 -0.50; W 1.79 1.58 -2.41; W -0.68 1.54 -3.17"}, "host_atoms_displaced_over_1_Å_at_the_start": {"Ni": 3}, "rise_in_the_cell's_pressure_on_insertion_GPa": 2.77, "estimated_change_at_a_relaxed_volume_eV": {"solution_energy": -0.12, "barrier": -0.08}, "at_the_top": {"neighbours": {"Ni": {"count": 5, "shortest_Å": 2.48, "mean_Å": 2.55}, "W": {"count": 6, "shortest_Å": 2.69, "mean_Å": 2.83}}, "charge_e": -0.91, "volume_Å³": 17.9, "moment_μB": 0.0, "atoms_near": "Ni -0.24 2.47 -0.15; Ni 2.26 -0.78 0.78; Ni -1.02 -0.06 -2.31; Ni 0.40 -2.57 0.10; Ni 0.17 -1.46 2.20; W 1.53 -1.29 -1.80; W -1.97 -1.68 -0.77; W -0.58 1.48 2.20; W -2.57 0.97 -0.03; W 0.99 1.45 -2.35; W -2.14 -0.53 2.30; Ni 2.19 2.32 -0.35; Ni 1.71 2.17 1.85"}, "moving_most_across_the_top": "the guest", "at_the_end": {"neighbours": {"Ni": {"count": 6, "shortest_Å": 2.5, "mean_Å": 2.55}, "W": {"count": 6, "shortest_Å": 2.6, "mean_Å": 2.78}}, "charge_e": -1.07, "volume_Å³": 17.4, "moment_μB": 0.0}, "jump_Å": 2.62, "neighbours_left_behind": 7, "other_atoms_that_moved_over_1_Å": ["W 2.8", "Ni 2.8", "W 2.8", "Ni 2.6"], "band": [[0.0, 0.0], [0.5, 1.28], [0.8, 0.85], [1.1, 1.5], [1.6, 1.52], [1.8, 1.83], [1.9, 1.77], [2.1, 1.72], [2.4, 1.23], [2.5, 1.12], [2.6, 0.99]], "other_bands'_tops_eV": ["3.13 (unfinished)", "3.52 (unfinished)", "3.67 (unfinished)", "4.24 (unfinished)", "4.43 (unfinished)"], "moved_with_spin": false, "rise_in_the_cell's_pressure_from_start_to_top_GPa": 0.9}}, {"cell": 1, "took_the_site_of_a_host_atom": "W", "doubts": ["Some of these results are doubtful; see the notes after them."], "solution_energy_eV": {"PBEsol": -0.72, "RPBE": -0.61}, "barrier_eV": {"r²SCAN": 2.94, "PBEsol": 3.03, "RPBE": 2.71}, "top_over_the_element_eV": {"PBEsol": 2.31, "RPBE": 2.1}, "end_over_start_eV": {"r²SCAN": 0.45, "PBEsol": 0.48, "RPBE": 0.42}, "log10_of_the_hop's_rate_per_s": {"100 °C": {"r²SCAN": -26.9, "PBEsol": -28.0, "RPBE": -23.7, "spread": 4.3}, "400 °C": {"r²SCAN": -8.9, "PBEsol": -9.5, "RPBE": -7.1, "spread": 2.4}}, "in_r²SCAN": {"start's_distance_from_the_void_Å": 1.9, "at_the_start": {"neighbours": {"Ni": {"count": 4, "shortest_Å": 2.46, "mean_Å": 2.68}, "W": {"count": 8, "shortest_Å": 2.68, "mean_Å": 2.84}}, "charge_e": -1.08, "volume_Å³": 18.5, "moment_μB": 0.0, "cell's_moment_μB": 1.2}, "host_atoms_displaced_over_1_Å_at_the_start": {"Ni": 4, "W": 3}, "rise_in_the_cell's_pressure_on_insertion_GPa": 2.97, "estimated_change_at_a_relaxed_volume_eV": {"solution_energy": -0.13, "barrier": -0.19}, "at_the_top": {"neighbours": {"Ni": {"count": 3, "shortest_Å": 2.3, "mean_Å": 2.45}, "W": {"count": 7, "shortest_Å": 2.53, "mean_Å": 2.76}}, "charge_e": -1.13, "volume_Å³": 18.1, "moment_μB": 0.0, "atoms_near": "Ni -0.94 1.35 1.61; Ni -0.73 -0.14 -2.28; W -0.80 -2.22 -0.90; W 2.17 -0.90 0.94; W 0.12 2.22 -1.41; Ni 1.53 -1.50 -1.55; W -2.69 -0.41 0.72; W 2.53 0.80 -1.22; W 1.82 2.08 0.97; W -0.20 -1.46 2.59; Ni 1.13 0.56 2.94; Ni 0.50 -3.31 1.07; Ni -1.92 -2.70 1.29; Ni -0.44 3.50 0.67"}, "moving_most_across_the_top": "Ni, 2.3 Å from the guest", "at_the_end": {"neighbours": {"Ni": {"count": 7, "shortest_Å": 2.49, "mean_Å": 2.58}, "W": {"count": 5, "shortest_Å": 2.6, "mean_Å": 2.72}}, "charge_e": -1.06, "volume_Å³": 17.3, "moment_μB": 0.0, "cell's_moment_μB": 1.3}, "jump_Å": 2.24, "neighbours_left_behind": 6, "other_atoms_that_moved_over_1_Å": ["Ni 2.7"], "band": [[0.0, 0.0], [0.6, 0.72], [1.0, 2.24], [1.1, 2.9], [1.2, 2.88], [1.1, 2.87], [1.4, 2.39], [1.4, 2.23], [2.0, 1.19], [2.2, 0.55], [2.2, 0.44]], "other_bands'_tops_eV": ["3.09", "3.09 (unfinished)", "5.00 (unfinished)"], "moved_with_spin": false, "rise_in_the_cell's_pressure_from_start_to_top_GPa": 1.74}, "notes_on_the_results": {"doubts": ["The motion across the top is chiefly that of other atoms, so the barrier of the hopping atom's own step may differ."]}}, {"cell": 2, "took_the_site_of_a_host_atom": "Ni", "doubts": ["Some of these results are doubtful; see the notes after them."], "solution_energy_eV": {"r²SCAN": -1.23, "PBEsol": -1.22, "RPBE": -1.08}, "barrier_eV": {"r²SCAN": 2.53, "PBEsol": 2.63, "RPBE": 2.47}, "top_over_the_element_eV": {"r²SCAN": 1.31, "PBEsol": 1.4, "RPBE": 1.39}, "end_over_start_eV": {"r²SCAN": 2.04, "PBEsol": 2.21, "RPBE": 1.99}, "log10_of_the_hop's_rate_per_s": {"100 °C": {"r²SCAN": -21.3, "PBEsol": -22.6, "RPBE": -20.5, "spread": 2.1}, "400 °C": {"r²SCAN": -5.8, "PBEsol": -6.5, "RPBE": -5.4, "spread": 1.1}}, "in_r²SCAN": {"start's_distance_from_the_void_Å": 1.3, "at_the_start": {"neighbours": {"Ni": {"count": 5, "shortest_Å": 2.51, "mean_Å": 2.66}, "W": {"count": 8, "shortest_Å": 2.61, "mean_Å": 2.86}}, "charge_e": -1.01, "volume_Å³": 17.6, "moment_μB": 0.0, "atoms_near": "Ni -1.83 0.18 1.71; Ni -1.80 -1.88 -0.08; W 1.35 0.64 -2.14; W 2.38 -1.07 0.26; Ni -0.93 1.90 -1.61; Ni -2.58 0.32 -0.63; W 0.41 1.59 2.18; W -1.13 -0.49 -2.46; W 0.51 -1.08 2.54; Ni 0.44 -2.71 0.65; W 0.41 -2.48 -1.75; W 0.95 2.98 -0.16; Ni 2.74 1.47 0.46; W -1.72 2.56 0.63"}, "host_atoms_displaced_over_1_Å_at_the_start": {"Ni": 1}, "rise_in_the_cell's_pressure_on_insertion_GPa": 2.6, "estimated_change_at_a_relaxed_volume_eV": {"solution_energy": -0.1, "barrier": -0.12}, "at_the_top": {"neighbours": {"Ni": {"count": 4, "shortest_Å": 2.5, "mean_Å": 2.6}, "W": {"count": 9, "shortest_Å": 2.64, "mean_Å": 2.91}}, "charge_e": -1.01, "volume_Å³": 18.3, "moment_μB": 0.0, "atoms_near": "Ni -1.68 0.39 1.81; Ni -2.48 0.20 -0.48; Ni 0.63 -2.45 0.69; W 1.43 0.77 -2.08; W 2.50 -0.95 0.28; Ni -0.94 2.03 -1.55; W -1.15 -0.29 -2.49; W 0.55 1.68 2.17; W 0.61 -0.95 2.60; W 0.57 -2.08 -1.94; W -1.67 -2.03 1.71; W -1.63 2.66 0.70; W 1.05 3.02 -0.14; Ni 2.91 1.61 0.50"}, "moving_most_across_the_top": "Ni, 4.0 Å from the guest", "at_the_end": {"neighbours": {"Ni": {"count": 7, "shortest_Å": 2.45, "mean_Å": 2.64}, "W": {"count": 4, "shortest_Å": 2.63, "mean_Å": 2.7}}, "charge_e": -0.86, "volume_Å³": 18.2, "moment_μB": 0.0}, "jump_Å": 2.52, "neighbours_left_behind": 8, "other_atoms_that_moved_over_1_Å": ["Ni 3.8", "Ni 1.5", "W 1.1"], "band": [[0.0, 0.0], [0.1, 0.25], [0.2, 1.0], [0.1, 2.42], [0.1, 2.11], [0.2, 2.51], [0.1, 1.96], [0.4, 1.18], [1.2, 1.64], [2.5, 2.14], [2.5, 2.06]], "band's_warnings": ["neb_end_point"], "other_bands'_tops_eV": ["3.54", "3.54", "3.81 (unfinished)", "4.51 (unfinished)"], "moved_with_spin": false, "rise_in_the_cell's_pressure_from_start_to_top_GPa": 1.3}, "notes_on_the_results": {"doubts": ["The motion across the top is chiefly that of other atoms, so the barrier of the hopping atom's own step may differ."]}}, {"cell": 2, "took_the_site_of_a_host_atom": "Ni", "solution_energy_eV": {"r²SCAN": -0.33, "PBEsol": -0.36, "RPBE": -0.26}, "barrier_eV": {"r²SCAN": 1.04, "PBEsol": 1.06, "RPBE": 0.9}, "top_over_the_element_eV": {"r²SCAN": 0.7, "PBEsol": 0.7, "RPBE": 0.64}, "end_over_start_eV": {"r²SCAN": 0.49, "PBEsol": 0.54, "RPBE": 0.35}, "log10_of_the_hop's_rate_per_s": {"100 °C": {"r²SCAN": -1.1, "PBEsol": -1.4, "RPBE": 0.7, "spread": 2.1}, "400 °C": {"r²SCAN": 5.4, "PBEsol": 5.2, "RPBE": 6.4, "spread": 1.2}}, "in_r²SCAN": {"start's_distance_from_the_void_Å": 1.7, "at_the_start": {"neighbours": {"Ni": {"count": 7, "shortest_Å": 2.49, "mean_Å": 2.66}, "W": {"count": 7, "shortest_Å": 2.52, "mean_Å": 2.96}}, "charge_e": -0.95, "volume_Å³": 17.5, "moment_μB": 0.0}, "host_atoms_displaced_over_1_Å_at_the_start": {"Ni": 2, "W": 2}, "rise_in_the_cell's_pressure_on_insertion_GPa": 2.85, "estimated_change_at_a_relaxed_volume_eV": {"solution_energy": -0.12, "barrier": -0.05}, "at_the_top": {"neighbours": {"Ni": {"count": 5, "shortest_Å": 2.36, "mean_Å": 2.59}, "W": {"count": 7, "shortest_Å": 2.52, "mean_Å": 2.91}}, "charge_e": -0.94, "volume_Å³": 18.0, "moment_μB": 0.0, "atoms_near": "Ni -0.97 2.06 -0.65; W -0.67 -2.28 -0.83; Ni -0.06 0.50 -2.49; Ni 1.12 -2.05 0.99; Ni 1.28 2.25 0.05; W 1.68 0.58 1.95; W -0.57 -0.54 2.58; W 2.72 -0.48 -0.23; Ni -2.22 -0.49 -1.85; W -1.01 2.23 1.89; W -3.12 1.08 -0.26; Ni 1.37 -1.58 -2.60; W -2.93 -1.58 0.44; Ni -2.80 0.51 2.01; Ni -1.17 -2.93 1.64"}, "moving_most_across_the_top": "the guest", "at_the_end": {"neighbours": {"Ni": {"count": 6, "shortest_Å": 2.38, "mean_Å": 2.73}, "W": {"count": 7, "shortest_Å": 2.55, "mean_Å": 2.75}}, "charge_e": -1.06, "volume_Å³": 17.4, "moment_μB": 0.0}, "jump_Å": 2.58, "neighbours_left_behind": 7, "other_atoms_that_moved_over_1_Å": ["W 2.1", "Ni 1.7"], "band": [[0.0, 0.0], [0.1, 0.13], [0.5, 0.23], [0.8, 0.4], [1.3, 0.76], [1.9, 1.04], [2.1, 0.99], [2.4, 0.57], [2.6, 0.49]], "other_bands'_tops_eV": ["1.04", "1.18", "1.36", "1.18 (unfinished)", "1.28 (unfinished)"], "moved_with_spin": false, "rise_in_the_cell's_pressure_from_start_to_top_GPa": 0.5}}, {"cell": 3, "took_the_site_of_a_host_atom": "Ni", "solution_energy_eV": {"r²SCAN": -0.42, "PBEsol": -0.28, "RPBE": -0.33}, "barrier_eV": {"r²SCAN": 2.42, "PBEsol": 2.48, "RPBE": 2.15}, "top_over_the_element_eV": {"r²SCAN": 2.0, "PBEsol": 2.2, "RPBE": 1.82}, "end_over_start_eV": {"r²SCAN": 0.07, "PBEsol": 0.12, "RPBE": 0.04}, "log10_of_the_hop's_rate_per_s": {"100 °C": {"r²SCAN": -19.7, "PBEsol": -20.6, "RPBE": -16.2, "spread": 4.4}, "400 °C": {"r²SCAN": -4.9, "PBEsol": -5.4, "RPBE": -3.0, "spread": 2.4}}, "in_r²SCAN": {"start's_distance_from_the_void_Å": 4.2, "at_the_start": {"neighbours": {"Ni": {"count": 7, "shortest_Å": 2.36, "mean_Å": 2.62}, "W": {"count": 7, "shortest_Å": 2.7, "mean_Å": 2.94}}, "charge_e": -0.92, "volume_Å³": 17.3, "moment_μB": 0.0, "atoms_near": "Ni 1.14 0.90 -1.86; Ni -0.82 -0.94 2.09; Ni -1.31 2.24 0.39; Ni -1.68 0.23 -2.05; W 0.71 -2.58 0.40; Ni -1.64 -2.14 0.18; W -2.71 0.07 0.40; Ni 2.15 -1.00 1.43; W 0.48 1.60 2.23; Ni 2.19 -1.30 -1.18; W 2.63 0.98 0.20; W -0.06 -1.63 -2.34; W 1.03 3.13 -0.07; W -0.77 2.54 -2.05"}, "host_atoms_displaced_over_1_Å_at_the_start": {"Ni": 6, "W": 1}, "rise_in_the_cell's_pressure_on_insertion_GPa": 3.38, "estimated_change_at_a_relaxed_volume_eV": {"solution_energy": -0.17, "barrier": -0.13}, "at_the_top": {"neighbours": {"Ni": {"count": 7, "shortest_Å": 2.42, "mean_Å": 2.57}, "W": {"count": 3, "shortest_Å": 2.46, "mean_Å": 2.5}}, "charge_e": -0.98, "volume_Å³": 17.2, "moment_μB": 0.0, "atoms_near": "Ni -2.09 -0.59 -1.07; Ni -0.58 -0.30 2.34; W 0.69 -0.60 -2.28; W 1.55 -1.34 1.35; Ni 1.01 1.42 1.80; Ni 1.42 1.98 -0.63; Ni -1.15 1.66 -1.58; W -1.89 1.40 1.09; Ni -0.30 -2.56 -0.76; Ni 2.87 -0.05 -0.35; Ni 2.15 -2.37 -0.81; W -1.72 -2.69 1.50"}, "moving_most_across_the_top": "Ni, 2.4 Å from the guest", "at_the_end": {"neighbours": {"Ni": {"count": 6, "shortest_Å": 2.44, "mean_Å": 2.65}, "W": {"count": 6, "shortest_Å": 2.51, "mean_Å": 2.74}}, "charge_e": -1.11, "volume_Å³": 17.5, "moment_μB": 0.0}, "jump_Å": 2.68, "neighbours_left_behind": 8, "other_atoms_that_moved_over_1_Å": ["Ni 2.5", "Ni 2.3"], "band": [[0.0, 0.0], [0.3, 0.38], [0.8, 1.35], [1.3], [1.7, 2.0], [1.8, 2.08], [1.7, 2.37], [2.0, 2.14], [2.4, 1.19], [2.6, 0.34], [2.7, 0.03]], "other_bands'_tops_eV": ["2.37", "2.40", "2.50 (unfinished)", "2.54 (unfinished)", "2.82 (unfinished)", "2.82 (unfinished)"], "moved_with_spin": false, "rise_in_the_cell's_pressure_from_start_to_top_GPa": 1.16}}, {"cell": 3, "took_the_site_of_a_host_atom": "Ni", "solution_energy_eV": {"r²SCAN": -0.46, "PBEsol": -0.39, "RPBE": -0.31}, "barrier_eV": {"r²SCAN": 1.65, "PBEsol": 1.68, "RPBE": 1.33}, "top_over_the_element_eV": {"r²SCAN": 1.19, "PBEsol": 1.29, "RPBE": 1.02}, "end_over_start_eV": {"r²SCAN": 0.92, "PBEsol": 0.93, "RPBE": 0.66}, "log10_of_the_hop's_rate_per_s": {"100 °C": {"r²SCAN": -9.5, "PBEsol": -9.8, "RPBE": -5.1, "spread": 4.7}, "400 °C": {"r²SCAN": 0.8, "PBEsol": 0.6, "RPBE": 3.2, "spread": 2.6}}, "in_r²SCAN": {"start's_distance_from_the_void_Å": 1.6, "at_the_start": {"neighbours": {"Ni": {"count": 9, "shortest_Å": 2.56, "mean_Å": 2.74}, "W": {"count": 6, "shortest_Å": 2.73, "mean_Å": 2.87}}, "charge_e": -0.9, "volume_Å³": 17.5, "moment_μB": 0.0, "atoms_near": "Ni -1.82 1.63 -0.76; Ni 0.06 0.65 2.49; Ni 0.02 -1.74 -1.93; Ni 2.16 0.53 1.41; Ni 0.50 2.01 -1.76; W 0.95 -1.63 1.98; W -2.29 -1.31 -0.70; W 0.37 2.65 0.61; W 2.31 -1.38 -0.67; Ni -0.06 -2.80 0.21; Ni -1.17 0.16 -2.57; Ni 1.38 0.15 -2.58; W -1.93 -1.07 1.97; Ni -1.97 1.52 1.64; W 2.92 1.22 -0.80"}, "host_atoms_displaced_over_1_Å_at_the_start": {"Ni": 2}, "rise_in_the_cell's_pressure_on_insertion_GPa": 3.09, "estimated_change_at_a_relaxed_volume_eV": {"solution_energy": -0.14, "barrier": -0.09}, "at_the_top": {"neighbours": {"Ni": {"count": 7, "shortest_Å": 2.33, "mean_Å": 2.67}, "W": {"count": 4, "shortest_Å": 2.48, "mean_Å": 2.61}}, "charge_e": -0.97, "volume_Å³": 17.4, "moment_μB": 0.0, "atoms_near": "Ni 1.75 1.32 -0.79; W -1.63 -1.18 -1.44; W -1.17 -0.53 2.17; Ni -0.54 2.28 -0.95; W 1.94 -0.95 1.49; Ni -0.93 2.10 1.42; Ni 1.19 -1.08 -2.17; Ni 1.13 -2.49 -0.16; Ni 1.18 1.31 2.11; W -2.59 1.07 -0.01; Ni 0.03 0.86 -2.80; Ni 0.13 -2.68 2.23; W -1.18 -3.28 0.18"}, "moving_most_across_the_top": "Ni, 4.2 Å from the guest", "at_the_end": {"neighbours": {"Ni": {"count": 7, "shortest_Å": 2.43, "mean_Å": 2.73}, "W": {"count": 6, "shortest_Å": 2.53, "mean_Å": 2.76}}, "charge_e": -0.97, "volume_Å³": 17.4, "moment_μB": 0.0}, "jump_Å": 2.62, "neighbours_left_behind": 8, "other_atoms_that_moved_over_1_Å": ["Ni 2.6", "W 2.3", "Ni 2.1", "Ni 1.9", "W 1.1", "Ni 1.1"], "band": [[0.0, 0.0], [0.3, 0.48], [0.6, 1.07], [1.0, 1.6], [1.4], [1.6, 1.68], [1.9, 1.64], [2.2, 1.04], [2.3, 1.15], [2.5, 0.98], [2.6, 0.91]], "other_bands'_tops_eV": ["1.84", "3.71", "2.03 (unfinished)", "3.57 (unfinished)", "3.73 (unfinished)"], "moved_with_spin": false, "rise_in_the_cell's_pressure_from_start_to_top_GPa": 0.89}}], "run_times": ["a search for paths on the learned potential PET-MAD-S 1.6 (101 atoms): 4,519 s on 16 vCPUs (Intel Xeon).", "r²SCAN relaxations and elastic bands in our DFT code, for a guest in a void, 15 runs (101 atoms): 34 to 115 s each on one H100.", "searches for saddles and their ends with a learned potential, and not DFT, 7 runs (101 atoms): 59 to 179 s each on one shared H100.", "searches for lower electronic states, and single points in r²SCAN, PBEsol and RPBE, in our DFT code, 6 runs (101 atoms): 122 to 167 s each on one H100.", "a search for paths on the learned potential PET-MAD-S 1.6 (101 atoms): 2,514 s on 4 vCPUs (AMD EPYC).", "r²SCAN relaxation of an element's crystal in our DFT code (1 atoms): 10 s on 8 vCPUs (AMD EPYC).", "PBEsol relaxation of an element's crystal in our DFT code (1 atoms): 7 s on 8 vCPUs (AMD EPYC).", "RPBE relaxation of an element's crystal in our DFT code (1 atoms): 7 s on 8 vCPUs (AMD EPYC).", "searches for lower electronic states, and single points in r²SCAN, PBEsol and RPBE, in our DFT code, 3 runs (100 atoms): 1,354 to 3,002 s each on 16 vCPUs (Intel Xeon)."]}